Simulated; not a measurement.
{"material": "P4/mbm Hf₃Ge₂(110) on Pm-3m RuAl(110)", "family": "joints between two conductors", "design": {"substrate": "RuAl", "film": "Hf3Ge2", "fit": 1}, "method": "One abrupt interface between two stoichiometric slabs in vacuum, at 0 K, with the film strained to the substrate. Indices are on the axes of each space group's standard setting. Each crystal was relaxed beforehand in r²SCAN+rVV10 in VASP. The learned potential PET-MAD ranked its faces and endings, and with D3 chose the arrangement, and but for magnetic metals and some other magnets set the film's thinning and inner displacements and each slab's far face, which DFT holds as they are. r²SCAN+rVV10 in our DFT code (PAW, 480 eV, dipole correction) relaxed up to 6 Å on each side of the interface, and the same atoms of each slab alone, for up to three pairs of endings. The values are those of the pair with the highest work of separation less the cost of its two cuts, which is the potential's less what the bare slabs gain in DFT.", "check_against_measurements": {"summary": "The works were compared with published values for 30 pairs. The 6 pairs of solid elements, whose values rest on estimated surface energies, were 0.27 J/m² off (root mean square), but the 24 of a metal on a carbide, nitride or boride, mostly measured as liquid drops and then raised by 28% (the median by which the solid metals' calculated surface energies exceed their liquids' measured surface tensions), were 1.3 J/m² too high on average, and their differences hardly beat predicting none (1.15 against 1.26 J/m²). The work functions of 41 faces, nearly all of elements, were 0.31 eV off, and 0.11 eV too low on average. Works between other compounds, and the distance, are unchecked. About a fifth of the library was added after this comparison: most of its magnets, ordered alloys and semimetals, every crystal of over 24 atoms, and those with Pr, Nd or a noble gas.", "properties": {"work of separation": {"bar": "missed, with an error in a change of 1.18 J/m², against a bar of 0.45 and 1.44 for predicting no change", "least_change_taken_as_resolved": "1.45 J/m²"}, "contact potential": {"bar": "missed, with an error in a change of 0.41 eV, against a bar of 0.30 and 0.82 for predicting no change", "least_change_taken_as_resolved": "0.45 eV"}}}, "warnings": ["Nothing tests how far the two crystals would react in time, or whether this interface could be grown. Other faces, endings or oxygen contents can give very different values."], "substrate": {"formula": "RuAl", "space_group": "Pm-3m", "lattice_lengths_A": [2.979, 2.979, 2.979], "face": "(110)", "cells_in_the_ending": 1, "outer_planes_before_relaxing": "RuAl, RuAl at 2.1 Å", "on_the_relaxed_bare_face": "each element's outermost atom lies at a depth of 0.0 Å for Ru and 0.0 Å for Al", "bare_work_function_eV": 4.83}, "film": {"formula": "Hf3Ge2", "space_group": "P4/mbm", "lattice_lengths_A": [7.088, 7.088, 3.684], "face": "(110)", "cells_in_the_ending": 1, "outer_planes_before_relaxing": "Ge, Hf at 0.4 Å, Hf₂ at 1.2 Å, Hf at 2.0 Å", "on_the_relaxed_bare_face": "each element's outermost atom lies at a depth of 0.0 Å for Ge and 0.5 Å for Hf", "note": "The lattice lengths are the unstrained crystal's, and the bare levels the strained film's.", "bare_work_function_eV": 4.41}, "fit": "2 cells of Hf₃Ge₂(110) on 6 of RuAl(110), with [001] along [1-12], in 75.3 Å² and 132 atoms; the film is strained by +2.9% and −1.0% in the plane and −0.5% along its normal", "values": {"work_of_separation_J_per_m2": 4.22, "shortest_distance_across_A": 2.36, "contact_potential_eV": -0.42}, "standard_errors": {}, "definitions": {"work_of_separation_J_per_m2": "The energy to part the interface into two relaxed slabs, with the film still strained.", "shortest_distance_across_A": "The shortest distance between an atom of the substrate and one of the film.", "contact_potential_eV": "The film's work function less the substrate's, on the bare faces that join."}, "search": ["the learned potential PET-MAD, with D3's dispersion, relaxed 30 placings of 3 pairs of endings, and has a work of separation of 4.29 J/m² for this one", "RuAl ends, before relaxing and in one cell of its face, in RuAl, RuAl at 2.1 Å", "Hf₃Ge₂ ends, before relaxing and in one cell of its face, in Ge, Hf at 0.4 Å, Hf₂ at 1.2 Å, Hf at 2.0 Å"], "other_endings": ["in the same DFT with Hf₃Ge₂ ending in Hf₂Ge₂, Ge at 1.3 Å, Hf at 1.7 Å, Hf₂ at 2.5 Å, which ranks 0.55 J/m² behind: contact potential −0.58 eV and work of separation 3.67 J/m², with a bare work function of 4.25 eV for Hf₃Ge₂ and Ge–Ru nearest across (its joined cell's furthest atom, of Ru, moved 0.33 Å)", "in the same DFT with Hf₃Ge₂ ending in HfGe, Ge at 1.3 Å, Hf at 1.7 Å, Hf₂ at 2.5 Å (the cut goes through a plane of Hf₂Ge₂, and leaves it partly filled, with HfGe), which ranks 1.06 J/m² behind: contact potential −0.52 eV and work of separation 3.07 J/m², with a bare work function of 4.31 eV for Hf₃Ge₂ and Ge–Al nearest across (its joined cell's furthest atom, of Ru, moved 2.28 Å; less sure, for a rearranged joined cell and the start of a reaction or of mixing)"], "bonding": "shortest distance across 2.36 Å (Ge–Ru, the film's atom first); contacts within 1.17 times their covalent radii and 0.7 Å of both atoms' shortest: Ge–Ru 5.3 per nm² at 2.36–2.59 Å, Hf–Ru 10.6 per nm² at 2.41–2.95 Å, Ge–Al 2.7 per nm² at 2.44–2.48 Å, Hf–Al 8.0 per nm² at 2.66–3.12 Å", "structure": {"cell_A": [[5.957, 4.212, 0.0], [-5.957, 8.425, 0.0], [0.0, 0.0, 40.32]], "symbols": "Ru Al Ru Al Ru Al Ru Al Ru Al Ru Al Ru Al Ru Al Ru Al Ru Al Ru Al Ru Al Ru Al Ru Al Ru Al Ru Al Ru Al Ru Al Ru Al Ru Al Ru Al Ru Al Ru Al Ru Al Ru Al Ru Al Ru Al Ru Al Ru Al Ru Al Ru Al Ru Al Ru Al Ru Al Ru Al Ru Al Hf Hf Ge Ge Ge Hf Hf Hf Hf Ge Hf Hf Ge Ge Ge Hf Hf Hf Hf Ge Hf Hf Ge Ge Ge Hf Hf Hf Hf Ge Hf Hf Ge Ge Ge Hf Hf Hf Hf Ge Hf Hf Ge Ge Ge Hf Hf Hf Hf Ge Hf Hf Ge Ge Ge Hf Hf Hf Hf Ge", "substrate_atoms": 72, "positions_from_the_learned_potential_A": [[-2.98, 6.32, 7.26], [-1.49, 4.21, 7.3], [2.98, 8.42, 9.37], [-1.49, 6.31, 9.34], [-2.98, 6.32, 11.44], [-1.49, 4.21, 11.46], [2.97, 8.43, 13.55], [-1.49, 6.32, 13.54], [-3.0, 6.29, 15.65], [-1.49, 4.21, 15.65], [2.95, 8.37, 18.09], [-1.48, 6.15, 17.57], [-2.98, 10.53, 7.26], [-1.49, 8.42, 7.3], [-2.98, 8.42, 9.37], [-1.49, 10.53, 9.34], [-2.98, 10.53, 11.44], [-1.49, 8.42, 11.46], [-2.97, 8.42, 13.55], [-1.48, 10.53, 13.53], [-2.97, 10.54, 15.63], [-1.48, 8.41, 15.65], [-2.99, 8.47, 17.74], [-1.5, 10.53, 17.7], [0.0, 2.1, 7.26], [-4.46, 8.42, 7.3], [0.0, 12.63, 9.37], [1.49, 2.1, 9.34], [0.0, 2.1, 11.44], [-4.47, 8.42, 11.46], [-5.95, 8.42, 13.54], [1.5, 2.11, 13.52], [0.02, 2.12, 15.61], [-4.49, 8.43, 15.63], [0.01, 0.09, 18.06], [1.55, 2.12, 17.67], [0.0, 6.32, 7.26], [1.49, 4.21, 7.3], [0.0, 4.21, 9.37], [1.49, 6.31, 9.34], [0.0, 6.32, 11.44], [1.49, 4.21, 11.46], [-0.0, 4.21, 13.55], [1.48, 6.32, 13.52], [0.01, 6.3, 15.66], [1.48, 4.22, 15.63], [0.07, 4.14, 17.98], [1.48, 6.27, 17.73], [0.0, 10.53, 7.26], [1.49, 8.42, 7.3], [0.0, 8.42, 9.37], [1.49, 10.53, 9.34], [0.0, 10.53, 11.44], [1.49, 8.42, 11.46], [0.0, 8.42, 13.56], [1.48, 10.53, 13.54], [-0.01, 10.52, 15.67], [1.47, 8.42, 15.74], [-0.11, 8.35, 17.94], [-4.48, 6.44, 17.64], [2.98, 6.32, 7.26], [4.47, 4.21, 7.3], [2.98, 4.21, 9.37], [4.47, 6.31, 9.34], [2.98, 6.32, 11.44], [4.47, 4.21, 11.46], [2.98, 4.22, 13.54], [-1.49, 2.11, 13.53], [2.94, 6.35, 15.61], [4.53, 4.22, 15.58], [3.11, 4.24, 17.63], [4.4, 6.38, 17.49], [-5.3, 8.82, 32.81], [-1.52, 3.49, 32.82], [0.28, 10.41, 33.06], [1.83, 8.22, 33.05], [4.04, 5.1, 31.9], [-3.41, 6.16, 31.46], [2.55, 7.21, 30.51], [-0.43, 11.42, 30.51], [-0.43, 1.94, 29.76], [1.06, 9.32, 29.38], [-2.4, 4.74, 28.05], [-4.41, 7.57, 28.05], [3.25, 6.22, 28.05], [4.83, 3.99, 28.05], [1.06, 9.32, 26.74], [-0.43, 1.95, 26.38], [-0.43, 11.42, 25.56], [2.55, 7.21, 25.56], [-3.41, 6.15, 24.74], [4.04, 5.09, 24.38], [0.56, 0.51, 23.08], [-1.45, 3.34, 23.08], [0.26, 10.47, 23.06], [1.88, 8.17, 23.09], [4.02, 5.06, 21.76], [-3.38, 6.18, 21.54], [2.54, 7.12, 20.5], [-0.37, 11.51, 20.35], [-0.44, 2.04, 19.89], [1.19, 9.28, 19.68], [-2.32, 10.93, 32.81], [1.46, 5.6, 32.82], [-2.69, 8.3, 33.06], [-1.15, 6.11, 33.05], [1.06, 3.0, 31.9], [-0.43, 8.26, 31.46], [-0.43, 5.1, 30.51], [-3.41, 9.32, 30.51], [2.55, 4.05, 29.76], [-1.92, 7.21, 29.38], [0.58, 6.85, 28.05], [-1.43, 9.68, 28.05], [0.27, 4.11, 28.05], [1.85, 1.88, 28.05], [-1.92, 7.21, 26.74], [2.55, 4.05, 26.38], [-3.41, 9.31, 25.56], [-0.43, 5.11, 25.56], [-0.43, 8.26, 24.74], [1.06, 2.99, 24.4], [3.55, 2.63, 23.05], [1.55, 5.47, 23.06], [-2.73, 8.38, 23.06], [-1.1, 6.05, 23.07], [1.02, 2.96, 21.88], [-0.39, 8.27, 21.57], [-0.51, 5.14, 20.37], [-3.63, 9.25, 20.36], [2.32, 4.01, 19.9], [-1.84, 7.45, 19.59]], "relaxed_positions_A": [[-2.98, 6.32, 7.26], [-1.49, 4.21, 7.3], [2.98, 8.42, 9.37], [-1.49, 6.31, 9.34], [-2.98, 6.32, 11.44], [-1.49, 4.21, 11.46], [2.96, 8.43, 13.58], [-1.48, 6.31, 13.55], [-3.0, 6.29, 15.65], [-1.48, 4.21, 15.66], [2.97, 8.37, 18.15], [-1.49, 6.14, 17.58], [-2.98, 10.53, 7.26], [-1.49, 8.42, 7.3], [-2.98, 8.42, 9.37], [-1.49, 10.53, 9.34], [-2.98, 10.53, 11.44], [-1.49, 8.42, 11.46], [-2.97, 8.41, 13.57], [-1.48, 10.53, 13.54], [-2.96, 10.55, 15.66], [-1.48, 8.41, 15.67], [-3.0, 8.47, 17.75], [-1.47, 10.52, 17.72], [0.0, 2.1, 7.26], [-4.46, 8.42, 7.3], [0.0, 12.63, 9.37], [1.49, 2.1, 9.34], [0.0, 2.1, 11.44], [-4.47, 8.42, 11.46], [-5.94, 8.42, 13.55], [1.51, 2.1, 13.53], [0.04, 2.13, 15.62], [-4.48, 8.44, 15.65], [0.01, 0.09, 18.06], [1.56, 2.12, 17.72], [0.0, 6.32, 7.26], [1.49, 4.21, 7.3], [0.0, 4.21, 9.37], [1.49, 6.31, 9.34], [0.0, 6.32, 11.44], [1.49, 4.21, 11.46], [0.01, 4.21, 13.56], [1.48, 6.31, 13.53], [0.02, 6.31, 15.68], [1.5, 4.22, 15.68], [0.08, 4.15, 18.0], [1.49, 6.26, 17.77], [0.0, 10.53, 7.26], [1.49, 8.42, 7.3], [0.0, 8.42, 9.37], [1.49, 10.53, 9.34], [0.0, 10.53, 11.44], [1.49, 8.42, 11.46], [0.01, 8.42, 13.58], [1.48, 10.53, 13.54], [0.0, 10.51, 15.68], [1.48, 8.42, 15.78], [-0.12, 8.33, 17.97], [-4.47, 6.44, 17.66], [2.98, 6.32, 7.26], [4.47, 4.21, 7.3], [2.98, 4.21, 9.37], [4.47, 6.31, 9.34], [2.98, 6.32, 11.44], [4.47, 4.21, 11.46], [2.98, 4.22, 13.56], [-1.49, 2.12, 13.54], [2.94, 6.35, 15.64], [4.53, 4.22, 15.6], [3.16, 4.24, 17.7], [4.43, 6.4, 17.49], [-5.34, 8.81, 32.89], [-1.56, 3.47, 32.9], [0.24, 10.4, 33.13], [1.79, 8.2, 33.13], [4.0, 5.09, 31.98], [-3.45, 6.14, 31.54], [2.51, 7.19, 30.59], [-0.47, 11.41, 30.59], [-0.47, 1.93, 29.84], [1.02, 9.3, 29.46], [-2.44, 4.73, 28.13], [-4.45, 7.56, 28.13], [3.21, 6.2, 28.13], [4.79, 3.97, 28.12], [1.02, 9.3, 26.82], [-0.47, 1.93, 26.45], [-0.47, 11.4, 25.63], [2.51, 7.2, 25.63], [-3.45, 6.14, 24.81], [3.99, 5.09, 24.43], [0.52, 0.48, 23.1], [-1.51, 3.35, 23.1], [0.23, 10.43, 23.13], [1.82, 8.17, 23.15], [3.96, 5.04, 21.81], [-3.42, 6.15, 21.57], [2.53, 7.12, 20.55], [-0.37, 11.52, 20.41], [-0.47, 1.98, 19.92], [1.17, 9.28, 19.7], [-2.36, 10.91, 32.89], [1.41, 5.58, 32.9], [-2.74, 8.29, 33.13], [-1.19, 6.1, 33.13], [1.02, 2.98, 31.98], [-0.47, 8.25, 31.54], [-0.47, 5.09, 30.59], [-3.45, 9.3, 30.59], [2.51, 4.03, 29.84], [-1.96, 7.19, 29.46], [0.53, 6.83, 28.13], [-1.47, 9.66, 28.13], [0.23, 4.1, 28.13], [1.81, 1.87, 28.12], [-1.96, 7.19, 26.82], [2.51, 4.04, 26.45], [-3.45, 9.3, 25.63], [-0.47, 5.09, 25.63], [-0.47, 8.24, 24.81], [1.02, 2.98, 24.46], [3.52, 2.6, 23.09], [1.5, 5.47, 23.08], [-2.76, 8.33, 23.13], [-1.15, 6.06, 23.13], [0.98, 2.93, 21.93], [-0.44, 8.25, 21.57], [-0.57, 5.1, 20.43], [-3.66, 9.23, 20.45], [2.25, 4.0, 19.92], [-1.91, 7.43, 19.61]], "largest_force_eV_per_A": 0.023}, "run_times": ["structure search with the learned potential PET-MAD and D3 (132 atoms): 225 s on 16 vCPUs (AMD EPYC).", "r²SCAN+rVV10 relaxation of a slab in our DFT code, 7 runs (60 to 132 atoms): 53 to 433 s each on 16 vCPUs (AMD EPYC).", "r²SCAN+rVV10 single point of a slab in our DFT code, 3 runs (132 atoms): 329 to 413 s each on 60 vCPUs (AMD EPYC).", "r²SCAN+rVV10 single point of a slab in our DFT code, 4 runs (60 to 72 atoms): 123 to 240 s each on 16 vCPUs (AMD EPYC, Intel Xeon)."]}